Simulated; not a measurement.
{"formula": "BaB6", "space_group": "Pm-3m", "property": "the elastic constants, and the bulk, shear and Young's moduli, in a hybrid", "method": {"name": "small strains in a hybrid, starting from the crystal as relaxed in HSEsol", "program": "dft", "run_in": "HSEsol", "as_run": ["The DFT code strained the relaxed crystal in HSEsol. Its stresses are corrected for a coarse k-mesh by runs of r²SCAN. r²SCAN has next to no gap there, so that correction is rough."], "in_general": "The crystal is strained slightly along each independent direction, in the hybrid that relaxed it and its own magnetic order. Each cell's atoms are relaxed on a coarse k-mesh, and r²SCAN's change of stress on a fine one corrects for that, except in a magnetic or correlated insulator, or where a strain nearly closes r²SCAN's gap. The moduli are Hill's means at 0 K. The DFT code relaxes the crystal and each strained cell's atoms, and gives the stresses. Our own scripts combine them and fit the constants."}, "caution": "Some of these results are doubtful; see the notes after them.", "structure": {"cell": {"a": 4.237}, "sites": [["Ba", "1a", 0, 0, 0], ["B", "6f", 0.2057, 0.5, 0.5]], "relaxed_in": "HSEsol", "starting_structure": "a measured one from the Crystallography Open Database"}, "values": {"bulk_modulus_in_GPa": 156, "shear_modulus_in_GPa": 143, "Young's_modulus_in_GPa": 328}, "notes_on_the_results": {"notes": ["The DFT code strained the relaxed crystal in HSEsol. Its stresses are corrected for a coarse k-mesh by runs of r²SCAN. r²SCAN has next to no gap there, so that correction is rough.", "Elastic constants in GPa (atoms relaxed under strains of about 2%): C₁₁ = 416, C₁₂ = 26.0, C₄₄ = 115.", "A polycrystal, by Hill's mean: bulk modulus 156 GPa, shear modulus 143 GPa, Young's modulus 328 GPa, Poisson's ratio 0.15.", "With 500 k-points on the coarse mesh in place of 256, the bulk and shear moduli are 156 and 143 GPa, and single strains' stiffnesses move by up to 1%.", "Held at the hybrid's lattice and not its own, and with its atoms relaxed, r²SCAN gives a bulk modulus of 163 GPa and a shear modulus of 146 GPa."], "on_the_method": {"caveats": ["With 500 k-points on the coarse mesh in place of 256, the bulk and shear moduli are 156 and 143 GPa, and single strains' stiffnesses move by up to 1%."]}}, "run_times": {"this_calculation": ["r²SCAN relaxation in a fixed cell for the elastic constants, 3 runs (7 atoms, 16×16×16 k-mesh): from 8 s (3 steps) to 30 s (4 steps) on 16 vCPUs (AMD EPYC), summing to 53 s.", "HSEsol relaxation in a fixed cell for the elastic constants, 2 runs (7 atoms, 256 k-points, 4 steps): 58 to 74 s each on 16 vCPUs (AMD EPYC).", "r²SCAN single point for the elastic constants, 4 runs (7 atoms): from 2 s to 5 s (both of those: 500 k-points) on 4 vCPUs, summing to 15 s.", "r²SCAN single point for the elastic constants, 2 runs (7 atoms, 16×16×16 k-mesh): 5 s each on 16 vCPUs (AMD EPYC).", "HSEsol single point for the elastic constants, 2 runs (7 atoms, 500 k-points): 67 to 68 s each on 16 vCPUs (Intel Xeon).", "Together these used 89 vCPU-minutes."]}}